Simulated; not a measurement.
{"formula": "La2ScTaO7", "space_group": "Imma", "property": "lattice thermal conductivity", "of": {"temperature_K": 300}, "method": {"name": "the phonons' Boltzmann equation with three-phonon, four-phonon and isotope scattering, and wave-like tunnelling between branches, on forces from r²SCAN", "program": "The DFT code, phono3py 4.13 and FourPhonon 1.3, with our own scripts for the force constants", "known_error": "In our test of r²SCAN near 300 K on 7 crystals with such strongly damped phonons, it was typically a factor of 1.4 from the measured value, and mostly too low."}, "notes": ["The crystal is taken as perfectly ordered, and any mixing of its elements on one kind of site, as in a solid solution, would usually lower the conductivity, and greatly if their masses differ widely.", "The conductivity is a mean over directions, for the perfect lattice as it is at 0 K, whether or not that survives to this temperature.", "The force constants were fitted to the forces in 64 randomly displaced supercells, with Born charges found by perturbation theory with r²SCAN.", "The strongest bonds set the cubic forces' share, which says little of a loosely held atom.", "The carriers' medians are weighted by the heat that each mode carries, and that of the free path needn't be the product of the other two. These medians follow whichever modes still carry the heat, so more scattering can raise them.", "Branches are counted from the lowest at each wavevector.", "The phonons' mesh has 250 wavevectors, and a listed mode's share of the heat is that of all its equivalent wavevectors together. The modes nearest Γ also stand for the longer waves that the mesh misses, so their shares, and those of the lowest frequencies, depend on the mesh.", "Tunnelling between branches is in the conductivity, and is left out of the shares of the heat and of the medians.", "An element's sites are numbered in the order in which the structure lists them.", "Wavevectors q are in the reciprocal axes of the conventional cell.", "The values leave out spin–orbit coupling.", "The remaining notes are on the crystal's structure and ground state.", "In a wide-gap oxide of Ti, V, Nb, Ta, Mo or W, the gap in r²SCAN is typically 0 to 15% below the measured edge of absorption, by our tests."], "caution": "Some of these results are doubtful; see the notes after them.", "structure": {"cell": {"a": 7.511, "b": 7.59, "c": 10.667}, "sites": [["La", "4a", 0, 0, 0], ["La", "4c", 0.25, 0.25, 0.25], ["Sc", "4d", 0.25, 0.25, 0.75], ["Ta", "4b", 0, 0, 0.5], ["O", "4e", 0, 0.25, 0.1281], ["O", "4e", 0, 0.25, 0.4371], ["O", "4e", 0, 0.25, 0.8415], ["O", "16j", 0.1931, 0.0375, 0.624]], "relaxed_in": "r²SCAN", "starting_structure": "a guess, made by putting other elements into another crystal's structure, and relaxing or resizing it with learned potentials"}, "values": {"conductivity_W_per_m_K": 1.9, "conductivity_by_axis_W_per_m_K": {"a": 2.0, "b": 2.1, "c": 1.6}, "isotopically_pure_conductivity_W_per_m_K": 1.9, "conductivity_in_100_nm_grains_W_per_m_K": 1.7, "conductivity_by_axis_within_one_100_nm_grain_W_per_m_K": {"a": 1.8, "b": 1.9, "c": 1.4}, "frequency_below_which_heat_is_carried_in_100_nm_grains_cm-1": {"50%": 77, "90%": 343}, "percent_of_heat_by_the_lowest_three_branches_in_100_nm_grains": 35, "lattice_thermal_diffusivity_mm2_per_s": 0.81, "isochoric_heat_capacity_MJ_per_m3_K": 2.41, "heat_carriers": {"median_free_path_nm": 6.8, "median_speed_km_per_s": 2.6, "median_lifetime_ps": 2.6, "percent_of_heat_capacity_that_carries_half_the_heat": 0.76}, "frequency_below_which_heat_is_carried_cm-1": {"50%": 71, "90%": 320}, "percent_of_heat_by_frequency_cm-1": {"0 to 50": 35, "50 to 100": 30, "100 to 150": 8, "150 to 200": 6, "200 to 250": 5, "250 to 300": 4, "300 to 350": 4, "350 to 400": 3, "over 400": 5}, "percent_of_heat_by_branch": {"1": 18, "2": 20, "3": 5, "4": 2, "5": 5, "6": 10, "7 to 66": 40}, "modes_that_carry_the_most_heat": [{"branch": 1, "at": "q = (1/5, 0, 0)", "equivalent_wavevectors": 2, "frequency_cm-1": 30, "speed_km_per_s": 2.9, "lifetime_ps": 30, "percent_of_heat": 4.5}, {"branch": 2, "at": "q = (0, 1/5, 1/5)", "equivalent_wavevectors": 4, "frequency_cm-1": 37, "speed_km_per_s": 3.0, "lifetime_ps": 16, "percent_of_heat": 3.8}, {"branch": 6, "at": "q = (1/5, 1/5, 0)", "equivalent_wavevectors": 4, "frequency_cm-1": 77, "speed_km_per_s": 5.3, "lifetime_ps": 4.6, "percent_of_heat": 3.5}, {"branch": 1, "at": "q = (1/5, 0, 1/5)", "equivalent_wavevectors": 4, "frequency_cm-1": 36, "speed_km_per_s": 2.9, "lifetime_ps": 14, "percent_of_heat": 3.1}, {"branch": 6, "at": "q = (0, 1/5, 1/5)", "equivalent_wavevectors": 4, "frequency_cm-1": 71, "speed_km_per_s": 6.0, "lifetime_ps": 3.3, "percent_of_heat": 3.1}, {"branch": 2, "at": "q = (0, 0, 1/5)", "equivalent_wavevectors": 2, "frequency_cm-1": 23, "speed_km_per_s": 3.5, "lifetime_ps": 21, "percent_of_heat": 2.7}, {"branch": 5, "at": "q = (1/5, 0, 0)", "equivalent_wavevectors": 2, "frequency_cm-1": 55, "speed_km_per_s": 5.8, "lifetime_ps": 4.5, "percent_of_heat": 2.6}, {"branch": 1, "at": "q = (0, 1/5, 0)", "equivalent_wavevectors": 2, "frequency_cm-1": 30, "speed_km_per_s": 3.0, "lifetime_ps": 17, "percent_of_heat": 2.6}], "heat_capacity_weighted_anharmonic_linewidth_percent_of_frequency": 5.0, "cubic_forces_at_classical_thermal_displacements_percent_of_harmonic": 15, "four_phonon_percent_of_heat_carrying_phonons_scattering": 14, "tunnelling_percent_of_conductivity": 32}, "ground_state": {"method": "r²SCAN", "program": "dft", "energy_above_hull_meV_per_atom": 0, "magnetic_order": "none"}, "notes_on_the_results": {"notes": ["The conductivity would be 19% higher without four-phonon scattering, and unchanged in the relaxation-time approximation.", "Our own correction for the longest sound waves, which phono3py's mesh samples poorly, gives 11% of the conductivity.", "The grains' walls are taken to scatter every phonon. The conductivity in grains includes 0.63 W/(m K) of tunnelling, which was calculated again with the walls' scattering added to the modes' widths. The values by axis within one grain include tunnelling.", "Tunnelling isn't calculated again for the mean values without four-phonon scattering and with one isotope of each element, but is held at 0.63 W/(m K).", "By the fitted force constants, the lowest optical mode at Γ is 40 cm⁻¹, with 99% of its kinetic energy on La (78% on La2 and 21% on La1); and the lowest mode of the waves that double the cell, at q = (0, 1/2, 1/2), is 44 cm⁻¹, with 99% of its kinetic energy on La (82% on La2 and 17% on La1). A mode can be low because its atoms are heavy, so these shares needn't show which atom is held most loosely.", "At 300 K its phonons are strongly damped. Heat then also shifts their frequencies, which is left out, and can change the value by a third or more.", "A separate calculation of its harmonic spectrum, by frozen waves, found no imaginary mode at its own wavevectors."]}, "run_times": {"this_property": ["Drawing of randomly displaced supercells: 2 s on 4 vCPUs (AMD EPYC).", "r²SCAN single point, 52 runs: from 12 s (110 atoms, 2 k-points) to 38 s (110 atoms, 2×2×2 k-mesh) on 16 vCPUs, summing to 15 min.", "r²SCAN single point, 16 runs: from 26 s to 36 s (both of those: 66 atoms, 4 k-points) on 4 vCPUs (AMD EPYC), summing to 8.4 min.", "r²SCAN DFPT permittivity and Born charges with their ground state (22 atoms, 3×3×3 k-mesh, further k-points of its own for the field's response): 22 s on 16 vCPUs (AMD EPYC).", "phono3py and FourPhonon, phonon Boltzmann transport with three-phonon scattering and randomly sampled four-phonon processes, after a fit of force constants to given forces (22 atoms, 250 three-phonon q-points): 5.5 min on 16 vCPUs (Intel Xeon).", "Together these used 6.2 vCPU-hours."]}}